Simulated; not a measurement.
{"formula": "Ru2MnGa", "space_group": "P4/mmm", "property": "Bader charges", "method": {"name": "r²SCAN, with Bader's analysis of the density", "program": "our DFT code", "known_error": "In our tests on over 100 crystals, our DFT code's and VASP's mean charges of an element differed by 0.01 e in the median, and by about 0.3 e at most, in perchlorates, where our DFT code's match a calculation with all the electrons."}, "notes": ["A Bader charge is not an oxidation state: in a salt it's usually smaller, and in an alloy it also counts how the atoms share the space.", "Our own script averages the atoms' charges, and gives any maximum of the density on a bond between two like atoms of a non-metal or metalloid to those atoms.", "Electrons between the atoms, as in an electride, count as an atom's unless the density has a maximum there.", "The remaining notes are on the crystal's structure and ground state.", "r²SCAN can give a metal moments that are too large, or that the real one lacks, and can choose the wrong order."], "values": {"mean_charges_e": {"Ru": -0.6, "Mn": 0.75, "Ga": 0.46}, "mean_basin_volumes_Å3": {"Ru": 16.3, "Mn": 9.9, "Ga": 11.0}}, "structure": {"cell": {"a": 4.223, "c": 3.002}, "sites": [["Ru", "2e", 0, 0.5, 0.5], ["Mn", "1a", 0, 0, 0], ["Ga", "1c", 0.5, 0.5, 0]], "relaxed_in": "r²SCAN", "starting_structure": "a calculated one from the Open Quantum Materials Database"}, "ground_state": {"method": "r²SCAN", "program": "our DFT code", "energy_above_hull_meV_per_atom": 48, "magnetic_order": "antiferromagnetic"}, "notes_on_the_results": {"notes": ["The remaining notes are on the crystal's structure and ground state.", "The crystal lies 48 meV per atom above another structure of this formula, one from the Materials Project in space group Fm-3m."]}, "run_times": {"this_property": ["Our DFT code, r²SCAN single point with Bader charges (8 atoms, 2,048 k-points, spin-polarised): 11 s on 16 vCPUs (AMD EPYC)."]}}